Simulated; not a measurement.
{"formula": "Ni6SnS2", "space_group": "I4mm", "property": "relaxed structure and formation energy", "method": {"name": "r²SCAN", "program": "dft", "known_error": "On magnetic metals in our tests, it missed measured formation enthalpies by 0.08 eV per atom and volumes by 2% on average. Its competing phases and elements may have used any of our builds. Put on one zero, their energies agreed within 0.13 meV per atom in nine of ten, but about one magnetic run in fifty ended in another state."}, "notes": ["A learned potential took the relaxation's first steps, and DFT finished it. No distortion of lower symmetry was looked for, except any that an order of spins or orbitals brings, so the crystal may be unstable against one.", "The values with spin–orbit coupling rest on a further run, with no atom moved and the spins started along c. All the others leave it out.", "The hull is built from a list of measured and predicted phases of these elements, in the same method. Most of those were relaxed by a learned potential and then loosely by DFT, which in a few left the potential's cell as it was.", "In our tests the cohesive energies of 22 transition metals missed by 0.4 eV per atom on average, and a compound carries its elements' errors in proportion.", "The states at the Fermi level are averaged over about 0.1 eV.", "A label such as Ni1 counts that element's sites, in the structure's order.", "Our list of phases has no other structure of this formula, so none was compared."], "caution": "Some of these results are doubtful; see the notes after them.", "structure": {"cell": {"a": 3.609, "c": 18.043}, "sites": [["Ni", "2a", 0, 0, 0], ["Ni", "2a", 0, 0, 0.2915], ["Ni", "4b", 0, 0.5, 0.1056], ["Ni", "4b", 0, 0.5, 0.3928], ["Sn", "2a", 0, 0, 0.4984], ["S", "2a", 0, 0, 0.1745], ["S", "2a", 0, 0, 0.8182]], "relaxed_in": "r²SCAN", "before_relaxation": {"source": "a guess, made by putting other elements into another crystal's structure, and relaxing or resizing it with learned potentials", "space_group": "I4mm", "cell": {"a": 3.594, "c": 18.157}, "sites": [["Ni", "2a", 0, 0, 0], ["Ni", "2a", 0, 0, 0.2916], ["Ni", "4b", 0, 0.5, 0.1063], ["Ni", "4b", 0, 0.5, 0.393], ["Sn", "2a", 0, 0, 0.4988], ["S", "2a", 0, 0, 0.175], ["S", "2a", 0, 0, 0.8177]]}}, "values": {"formation_energy_eV_per_atom": -0.259, "energy_above_hull_meV_per_atom": 41, "cohesive_energy_eV_per_atom": 4.38, "band_gap_eV": 0.0, "states_at_fermi_level_per_eV_per_atom": 0.55, "unenhanced_sommerfeld_coefficient_mJ_per_K2_per_mol_of_atoms": 1.3, "density_g_per_cm3": 7.56, "volume_Å3_per_atom": 13.06, "magnetic_order": "ferrimagnetic", "kind_of_order_is_decided_in_this_method": false, "net_moment_μB_per_formula_unit": 0.3, "formation_energy_with_spin_orbit_eV_per_atom": -0.258, "band_gap_with_spin_orbit_eV": 0.0, "states_at_fermi_level_with_spin_orbit_per_eV_per_atom": 0.56, "dimensions_of_bonding": 3, "is_polar": true, "nearest_neighbours_Å": {"Ni–S": 2.11, "Ni–Sn": 2.55}, "neighbours": {"Ni1": "4 Sn at 2.55 Å and 8 Ni (4 at 2.62 and 4 at 2.65 Å) [cuboctahedron]", "Ni2": "5 S (1 at 2.11 and 4 at 2.60 Å) and 4 Ni at 2.57 Å", "Ni3": "2 S at 2.19 Å (111° apart), 6 Ni (4 at 2.55 and 2 at 2.62 Å) and 2 Sn at 2.64 Å", "Ni4": "2 S at 2.25 Å (107° apart), 8 Ni (4 at 2.55, 2 at 2.57 and 2 at 2.65 Å) and 2 Sn at 2.63 Å", "Sn": "12 Ni (4 at 2.55, 4 at 2.63 and 4 at 2.64 Å) [cuboctahedron]", "S1": "5 Ni (1 at 2.11 and 4 at 2.19 Å)", "S2": "8 Ni (4 at 2.25 and 4 at 2.60 Å)"}, "shortest_distances_of_other_pairs_Å": {"Sn–Sn": 3.61}, "lowest_mixture_of_other_formulas": [{"formula": "Ni3S2", "space_group": "R32", "share_of_atoms": 0.556, "formation_energy_eV_per_atom": -0.432, "structure_is_from": "the Materials Project"}, {"formula": "Ni3Sn2", "space_group": "Pnma", "share_of_atoms": 0.278, "formation_energy_eV_per_atom": -0.215, "structure_is_from": "the Materials Project"}, {"formula": "Ni", "share_of_atoms": 0.167}], "energy_above_that_mixture_meV_per_atom": 41}, "measured": ["Measured on Ni6SnS2 (butianite, tetragonal, I4/mmm): density 7.353 g/cm³ (X-ray density)."], "notes_on_the_results": {"notes": ["Through its 5 S, Ni2 shares edges with 8 Ni, and corners with 16 Ni (Ni–S–Ni 125 to 159°). Through its 2 S, Ni3 shares corners with 8 Ni (Ni–S–Ni 71 to 125°). Through its 2 S, Ni4 shares edges with 2 Ni, and corners with 10 Ni (Ni–S–Ni 69 to 132°). That count leaves out Sn.", "The formation energy is relative to ferromagnetic fcc Ni, grey Sn and orthorhombic S₈.", "The relaxed crystal is itself among the listed phases, one built by analogy with a form of Ni₆SnTe₂.", "The magnetic order is undecided, since the lowest states are too close to rank with confidence. DFT often gives a metal weak moments that the real one lacks, so this one's may not be real."]}, "run_times": {"relaxation_and_ground_state": ["The learned potential PET-OMat, first guess at the structure, which DFT may not use (9 atoms): 7 s on 4 vCPUs (Intel Xeon).", "r²SCAN single point, 8 runs (9 atoms): from 14 s (100 k-points, spin-polarised) to 53 s (800 k-points, spin-polarised) on 4 vCPUs (AMD EPYC), summing to 4.2 min.", "r²SCAN single point, 6 runs (18 atoms, spin-polarised): from 29 s (256 k-points, light settings) to 72 s (400 k-points) on 16 vCPUs (AMD EPYC), summing to 4.9 min.", "r²SCAN relaxation (9 atoms, 324 k-points, spin-polarised, 5 steps): 16 s on 16 vCPUs (AMD EPYC).", "r²SCAN single point with band energies (18 atoms, 400 k-points, bands at 254 k-points, spin-polarised): 2.3 min on 16 vCPUs (AMD EPYC).", "r²SCAN single point with density of states (18 atoms, 96 k-points, 768-point k-mesh for the density of states, spin-polarised): 58 s on 16 vCPUs (AMD EPYC).", "r²SCAN+SOC single point with density of states (18 atoms, 96 k-points, 768-point k-mesh for the density of states): 3.7 min on 16 vCPUs (AMD EPYC).", "Together these used 3.5 vCPU-hours."]}}